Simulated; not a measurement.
{"formula": "SiP2O7", "space_group": "P6_3/m", "property": "point defect", "of": {"defect": "Nb on Si's site"}, "method": {"name": "DD-RSH-CAM supercell at one k-point, with the atoms held where r²SCAN left them after a search in PBEsol, and corrected for its size", "program": "VASP 6.6.1, with our DFT code for the band gap and the permittivities, and pydefect 0.10.1 for the correction", "known_error": "Seventeen donors' levels were 0.19 eV from measured ones on average, but the six deeper than 0.1 eV were 0.4 off and the worst 1.7."}, "notes": ["Charges from +1 to −3 were calculated, in a supercell of 80 atoms whose images lie 9.4 Å apart. There, at one mean-value k-point, away from Γ, VASP relaxed 24 defect structures with PBEsol, and then, with r²SCAN, the best at each charge that the defect held. A relaxation stops, often at its first step in the second functional, once it is predicted to gain under 4 meV more in the first or 8 meV in the second, and that gain is counted. One that runs out of steps may have up to 50 meV left. The size correction (after Kumagai and Oba) uses a static permittivity of 5.6 to 6.1 by axis.", "Where Nb has a partly filled d or f shell, its levels are less sure, since its structures and spins come from semilocal functionals, and a hybrid too can misplace such a shell.", "Each charge's spin was chosen at a k-point that splits degenerate levels, and in PBEsol unless another came close there, so a higher one may be the true one. Only the nearest neighbours are listed, so longer bonds may be left out.", "In our tests on nine oxides of Zn, Cd or main-group metals, DD-RSH-CAM's gap was always wider than the measured one, by 0.7 eV on average. So this gap may be too wide, and levels may lie nearer one edge or both than is given.", "The remaining notes are on the crystal's structure and ground state.", "A real form can lie above another if it is made at high pressure or temperature. DFT can also misrank two forms, as r²SCAN puts rutile above anatase, and hcp Co above bcc.", "The gap in r²SCAN is typically 20 to 30% too narrow, by our tests."], "caution": "Some of these results are doubtful; see the notes after them.", "values": {"host_band_gap_eV": 11.18, "stable_charges": null, "transition_levels": [{"charges": "+1/0", "above_valence_band_eV": 5.24, "below_conduction_band_eV": 5.93}, {"charges": "0/-1", "above_valence_band_eV": 7.31, "below_conduction_band_eV": 3.86}, {"charges": "-1/-3", "above_valence_band_eV": null, "below_conduction_band_eV": null}]}, "structure": {"cell": {"a": 4.718, "c": 12.032}, "sites": [["Si", "2b", 0, 0, 0], ["P", "4f", "1/3", "2/3", 0.12], ["O", "2c", "1/3", "2/3", 0.25], ["O", "12i", 0.0637, 0.3298, 0.086]], "relaxed_in": "r²SCAN", "starting_structure": "a measured one from the Crystallography Open Database"}, "ground_state": {"method": "r²SCAN", "program": "our DFT code", "energy_above_hull_meV_per_atom": 6, "magnetic_order": "none"}, "notes_on_the_results": {"notes": ["VASP then ran DD-RSH-CAM on five of the defect's structures and on the perfect cell, with the atoms held. Those are the states that were stable in r²SCAN or might become so, with any other spin that lay lowest in PBEsol but that neither of the two could hold, and the hybrid hasn't tested any other charge. The valence-band top is the perfect cell's highest level, moved by r²SCAN's step from its k-point to the true top, and the gap of 11.2 eV is DD-RSH-CAM's by our DFT code. DD-RSH-CAM's share of exact exchange falls from 100% at short range to 40% at long range, which is the inverse of the crystal's electronic permittivity, and is half way between at 0.3 Å.", "The study in r²SCAN has these doubts. At a charge of −3, but for the move of the conduction-band bottom to HSE06's, electrons are bound hardly more deeply than in the perfect crystal, if at all, and may lie on the host. So that charge isn't counted. Whether a charge more negative than −1 is stable isn't known, since that turns on an energy that this method can't give. The hybrid ran only on its structures, so a level beside a charge of −3 isn't settled here either.", "As the Fermi level rises through the gap, the defect's charge seems to go from +1 to 0, then −1, then −3. (+1/0) lies 5.24 eV above the valence-band top and 5.93 eV below the conduction-band bottom. (0/−1) lies 7.31 eV above the valence-band top and 3.86 eV below the conduction-band bottom. (−1/−3) isn't settled, and came out 9.14 eV above the valence-band top and 2.04 eV below the conduction-band bottom. It takes more than one electron at once (negative U), and there the charge −2 lies 0.85 eV higher.", "Counting from the valence-band top, the study from r²SCAN's energies, in HSE06's gap of 8.2 eV, has (+1/0) at 3.94 eV; (0/−1) at 5.60 eV; (−1/−3) at 6.76 eV. That puts (+1/0) 4.25 eV, (0/−1) 2.59 eV and (−1/−3) 1.43 eV below HSE06's conduction-band bottom. Not all of that study's levels are settled.", "At a charge of +1, it has 6 O at 1.97 Å, where Si had 6 O at 1.77 Å. At a charge of 0, with one unpaired electron and 95% of the atoms' spin on one Nb, it has 6 O at 2.03 to 2.06 Å, where Si had 6 O at 1.77 Å. At a charge of −1, with two unpaired electrons and 97% of the atoms' spin on one Nb, it has 6 O at 2.11 Å, where Si had 6 O at 1.77 Å. At a charge of −3, with two unpaired electrons and 97% of the atoms' spin on one Nb, it has 6 O at 2.16 Å, where Si had 6 O at 1.77 Å.", "At a charge of −3, DD-RSH-CAM leaves a force of 0.9 eV/Å, net of any in the perfect cell, on an atom, so that state might gain up to some tenths of an eV by relaxing.", "The remaining notes are on the crystal's structure and ground state.", "The crystal's relaxation began in space group P6_3 with 20 atoms in the primitive cell, and ended within 0.03 Å of the higher symmetry of space group P6_3/m.", "The crystal lies 6 meV per atom above another structure of this formula, a measured one (COD 8103663) in space group P2_1/c."]}, "run_times": {"this_property": ["Our DFT code, r²SCAN DFPT permittivity and Born charges with their ground state (20 atoms, 50 k-points, further k-points of its own for the field's response): 9 s on 16 vCPUs (AMD EPYC).", "Our DFT code, RPA@r²SCAN dielectric matrix at one q-point with its ground state (20 atoms, 4 k-points, 968 empty bands, 150 eV screening cutoff): 18 s on 16 vCPUs (AMD EPYC).", "Our DFT code, DD-RSH-CAM single point (20 atoms, 32 k-points): 22 s on 16 vCPUs (AMD EPYC).", "Our DFT code, DD-RSH-CAM's screened stand-in single point with band energies (20 atoms, 32 k-points, bands at 1 k-point): 36 s on 16 vCPUs (AMD EPYC).", "Our DFT code, r²SCAN single point (20 atoms, 50 k-points): 8 s on 4 vCPUs (AMD EPYC).", "Our DFT code, HSE06 single point with band energies (20 atoms, 32 k-points, bands at 1 k-point): 27 s on 16 vCPUs (AMD EPYC).", "Our DFT code, r²SCAN single point with band energies (20 atoms, 108 k-points, bands at 4 k-points): 10 s on 4 vCPUs (AMD EPYC).", "Our DFT code, r²SCAN DFPT Γ-point phonons, permittivity and Born charges with their ground state (20 atoms, 50 k-points, further k-points of its own for the field's response): 24 s on 16 vCPUs (AMD EPYC).", "pydefect, finite-size charge corrections, 30 runs: 2 to 4 s each on 4 vCPUs, summing to 76 s.", "Its runs, timed or not, include those on the perfect crystal, and the semilocal search for the defect's structures."]}}